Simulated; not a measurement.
{"material": "ZrCo₂ on Si(110)", "family": "metallic compounds on silicon and germanium", "design": {"semiconductor": "Si", "face": "(110)", "contact": "ZrCo2"}, "name": "ZrCo₂ on Si(110)", "semiconductor": "Si", "semiconductor_face": "(110)", "contact": "ZrCo2", "contact_structure": "relaxed from COD 1532069", "contact_space_group": "Fd-3m", "spin": "collinear, started from parallel moments", "terminating_element": null, "segregated_element": null, "method": "Periodic cells of alternating semiconductor and contact, each with two interfaces and its own orientation of the contact, which takes the strain. The learned potential PET-MAD chose each cell's endings and arrangement. Our DFT code then relaxed all but the semiconductor's middle in r²SCAN (PAW, 480 eV). A barrier joins r²SCAN's Fermi level to the bulk's HSE06 band edges through the electrostatic potential in that middle, with spin–orbit coupling in the valence edge. It and the interface energy are means of the cell's two interfaces. The interface energy is against the bulk semiconductor and the strained contact, whose strain energy is r²SCAN's, at the chemical potentials given, which are in the middle of any range that is left free, and against the pure element for any added atoms. What any stress in that crystal adds to their difference is taken out. The comparison with measurements doesn't test that strain energy. The interface energy with no reservoir has each cell at the potentials that favour it least, of those that the two crystals allow. A relaxation has settled once its forces are under 0.12 eV/Å and the next step promises under 0.03 eV, or once they are under 0.35 eV/Å and two steps have gained under 0.03 eV.", "check_against_measurements": {"summary": "This method failed its comparison with measurements on such contacts. Against published barriers of 12 compound contacts on Si and Ge, half of them sputtered nitrides and most with one reading, it was 0.30 eV off (root mean square). The difference between two contacts was 0.36 eV off, which is worse than the 0.26 eV of predicting none, and had the right sign in only 7 of 18 pairs that differ by 0.2 eV or more. Three of the nitrides, including the worst miss, had an amorphous layer at the interface, which the calculation lacks, but it fails without them too. SiGe and interface energies are unchecked. So these values are this method's, and aren't known to be a real contact's.", "properties": {}}, "notes": ["every interface is clean and at 0 K; the search lets the outer 3 to 4 Å of each crystal mix, which for a reactive metal can take up most or all of the contact, as that may be only 11 Å thick", "the search is short and can miss the lowest arrangement, and the barriers have no image lowering or band bending", "the k-mesh is shifted to leave out the zone's centre, so states at a band's very edge aren't sampled; a negative barrier means that the Fermi level lies in the band, and its size is rough", "VASP supplied the band edges' small steps from the k-mesh to the true extrema, and the spin–orbit shift"], "caution": "Some of these results are doubtful; see the notes after them.", "electron_barrier_eV": 0.4, "hole_barrier_eV": 0.72, "hse06_band_gap_eV": 1.12, "interface_energy_J_per_m2": -0.53, "interface_energy_with_no_reservoir_J_per_m2": -0.51, "values_are": "means over the cells", "cells_without_a_result": 0, "barrier_standard_error_eV": 0.14, "barrier_standard_error_is": "from the 0.14 eV by which such a contact's cells usually scatter", "chemical_potentials_against_the_elements_eV": {"Si": 0.0, "Zr": -0.36, "Co": -0.18}, "cells": [{"contact_face": "(110)", "contact_strains_percent": [-4.1, -4.1], "area_angstrom2": 62.8, "formula": "Co39Si78Zr19", "electron_barrier_eV": 0.4, "hole_barrier_eV": 0.72, "interface_energy_J_per_m2": -0.53, "rough_electron_barriers_at_the_semiconductors_upper_and_lower_faces_from_the_field_in_its_middle_eV": [0.47, 0.32], "depth_of_the_deepest_atom_whose_bonding_differs_from_the_bulks_angstrom": 4.1, "k_mesh": [4, 4, 1], "largest_force_eV_per_angstrom": 0.042, "relaxation_settled": true, "thickest_mixed_layer_angstrom": 3.1, "contact_atoms": 58, "contact_atoms_over_3.6_angstrom_from_the_semiconductors": 25, "structure_from_the_learned_potential": {"lattice_angstrom": [[3.846, 5.44, 0.0], [-7.693, 5.44, 0.0], [1.308, -4.006, 35.16]], "species": ["Co", "Co", "Co", "Co", "Co", "Zr", "Zr", "Zr", "Co", "Zr", "Co", "Co", "Si", "Co", "Si", "Co", "Si", "Si", "Co", "Si", "Si", "Co", "Co", "Zr", "Si", "Si", "Si", "Si", "Si", "Si", "Si", "Si", "Si", "Si", "Si", "Si", "Si", "Si", "Si", "Si", "Si", "Si", "Si", "Si", "Si", "Si", "Si", "Si", "Si", "Si", "Si", "Si", "Si", "Si", "Si", "Si", "Si", "Si", "Si", "Si", "Si", "Si", "Si", "Si", "Si", "Si", "Si", "Si", "Si", "Si", "Si", "Si", "Si", "Si", "Si", "Si", "Si", "Si", "Si", "Si", "Si", "Si", "Si", "Si", "Si", "Si", "Si", "Si", "Si", "Co", "Zr", "Si", "Zr", "Co", "Co", "Si", "Si", "Si", "Si", "Si", "Co", "Co", "Co", "Si", "Zr", "Co", "Co", "Zr", "Co", "Zr", "Co", "Zr", "Co", "Co", "Co", "Co", "Co", "Co", "Co", "Co", "Zr", "Zr", "Zr", "Zr", "Co", "Co", "Co", "Co", "Co", "Co", "Co", "Co", "Zr", "Zr", "Zr", "Zr"], "cartesian_positions_angstrom": [[-5.603, 4.384, -15.036], [2.007, 3.049, -14.958], [-1.783, 5.754, -14.968], [-1.841, 1.686, -14.896], [-5.665, 6.399, -13.886], [3.501, 5.113, -13.788], [-0.336, 7.906, -13.759], [-3.415, 7.733, -13.714], [0.176, 2.268, -13.652], [0.614, 4.913, -13.599], [-3.718, 5.068, -13.577], [-1.689, 3.713, -13.337], [-1.74, 5.883, -12.657], [-5.858, 4.335, -12.617], [-1.845, 1.579, -12.493], [-5.597, 8.118, -12.018], [-4.766, 6.038, -11.776], [-0.101, 3.205, -11.497], [0.414, 0.932, -11.39], [-1.768, 8.042, -11.375], [-3.855, 9.32, -11.352], [0.028, 6.77, -11.162], [1.914, 5.112, -11.121], [-2.971, 3.895, -11.142], [-1.896, 1.542, -9.859], [-5.815, 7.21, -9.832], [-0.02, 4.937, -9.821], [3.678, 5.333, -9.502], [-1.776, 6.708, -9.497], [-3.93, 5.779, -9.447], [-1.921, 2.708, -7.766], [-3.838, 4.122, -7.741], [1.898, 2.767, -7.699], [-1.854, 8.151, -7.654], [-0.009, 4.079, -7.659], [-3.811, 9.482, -7.608], [-1.917, 6.806, -5.743], [-5.761, 6.8, -5.797], [-1.934, 1.367, -5.803], [-3.834, 5.442, -5.776], [0.003, 0.016, -5.744], [-0.01, 5.454, -5.761], [-3.846, 4.08, -3.846], [-3.846, 9.519, -3.846], [0.0, 4.08, -3.846], [-1.923, 8.159, -3.846], [1.923, 2.72, -3.846], [-1.923, 2.72, -3.846], [-1.923, 6.8, -1.923], [-5.77, 6.8, -1.923], [-1.923, 1.36, -1.923], [-3.846, 5.44, -1.923], [0.0, 0.0, -1.923], [0.0, 5.44, -1.923], [-3.846, 4.08, 0.0], [-3.846, 9.519, 0.0], [0.0, 4.08, 0.0], [-1.923, 8.159, 0.0], [1.923, 2.72, 0.0], [-1.923, 2.72, 0.0], [-1.923, 6.8, 1.923], [-5.77, 6.8, 1.923], [-1.923, 1.36, 1.923], [-3.846, 5.44, 1.923], [0.0, 0.0, 1.923], [0.0, 5.44, 1.923], [-3.846, 4.08, 3.846], [-3.846, 9.519, 3.846], [0.0, 4.08, 3.846], [-1.923, 8.159, 3.846], [1.923, 2.72, 3.846], [-1.923, 2.72, 3.846], [-1.919, 6.776, 5.743], [-5.755, 6.754, 5.758], [-1.949, 1.405, 5.781], [-3.84, 5.389, 5.865], [-0.041, 0.042, 5.712], [0.024, 5.427, 5.803], [-3.926, 9.404, 7.484], [-1.959, 2.833, 7.664], [0.04, 4.074, 7.768], [-1.907, 8.23, 7.582], [-5.804, 7.996, 7.75], [-3.845, 4.218, 8.003], [3.848, 5.384, 9.328], [-2.029, 6.356, 8.955], [-5.537, 6.122, 9.434], [0.159, 5.631, 9.548], [-1.709, 1.487, 9.518], [-3.566, 5.208, 10.07], [-3.979, 8.103, 9.99], [-3.882, 3.095, 11.021], [-1.338, 3.878, 11.173], [-1.418, 6.764, 11.03], [1.133, 6.526, 11.514], [3.072, 5.065, 11.579], [-2.29, 8.865, 11.763], [-5.652, 6.595, 11.95], [-3.2, 6.358, 12.221], [1.114, 3.411, 12.081], [-4.478, 4.579, 12.656], [-0.311, 1.563, 12.657], [-4.357, 8.507, 12.726], [-0.505, 5.816, 12.971], [-2.768, 2.599, 13.731], [-0.443, 3.74, 13.842], [-2.441, 5.143, 14.04], [-6.713, 5.148, 14.01], [-4.347, 6.528, 14.204], [1.907, 5.168, 14.118], [1.453, 2.402, 14.17], [-1.927, 7.837, 14.259], [-4.328, 8.569, 15.327], [-0.458, 5.839, 15.283], [-4.35, 4.446, 15.282], [-0.514, 1.752, 15.242], [-2.418, 9.23, 16.559], [1.43, 6.496, 16.515], [3.37, 5.157, 16.526], [-0.479, 7.847, 16.534], [-2.918, 6.463, 16.579], [0.962, 3.794, 16.542], [-1.946, 3.719, 16.386], [-5.823, 6.467, 16.558], [-0.481, 1.75, 17.732], [-4.334, 4.476, 17.758], [-4.337, 8.576, 17.782], [-0.506, 5.783, 17.711], [1.434, 2.435, 18.998], [-2.41, 5.14, 18.994], [-0.507, 3.768, 18.967], [-4.342, 6.538, 18.998], [-6.73, 5.173, 19.044], [-2.87, 2.451, 18.909], [-1.941, 7.858, 18.936], [1.929, 5.168, 18.983]]}, "structure_relaxed_in_r2scan": {"lattice_angstrom": [[3.846, 5.44, 0.0], [-7.693, 5.44, 0.0], [1.326, -4.014, 35.51]], "species": ["Co", "Co", "Co", "Co", "Co", "Zr", "Zr", "Zr", "Co", "Zr", "Co", "Co", "Si", "Co", "Si", "Co", "Si", "Si", "Co", "Si", "Si", "Co", "Co", "Zr", "Si", "Si", "Si", "Si", "Si", "Si", "Si", "Si", "Si", "Si", "Si", "Si", "Si", "Si", "Si", "Si", "Si", "Si", "Si", "Si", "Si", "Si", "Si", "Si", "Si", "Si", "Si", "Si", "Si", "Si", "Si", "Si", "Si", "Si", "Si", "Si", "Si", "Si", "Si", "Si", "Si", "Si", "Si", "Si", "Si", "Si", "Si", "Si", "Si", "Si", "Si", "Si", "Si", "Si", "Si", "Si", "Si", "Si", "Si", "Si", "Si", "Si", "Si", "Si", "Si", "Co", "Zr", "Si", "Zr", "Co", "Co", "Si", "Si", "Si", "Si", "Si", "Co", "Co", "Co", "Si", "Zr", "Co", "Co", "Zr", "Co", "Zr", "Co", "Zr", "Co", "Co", "Co", "Co", "Co", "Co", "Co", "Co", "Zr", "Zr", "Zr", "Zr", "Co", "Co", "Co", "Co", "Co", "Co", "Co", "Co", "Zr", "Zr", "Zr", "Zr"], "cartesian_positions_angstrom": [[-5.649, 4.371, -15.068], [2.018, 3.06, -14.974], [-1.77, 5.776, -15.002], [-1.847, 1.679, -14.923], [-5.705, 6.376, -13.891], [3.473, 5.115, -13.743], [-0.321, 7.936, -13.713], [-3.44, 7.734, -13.678], [0.158, 2.267, -13.695], [0.62, 4.918, -13.551], [-3.729, 5.081, -13.703], [-1.688, 3.719, -13.368], [-1.746, 5.902, -12.67], [-5.884, 4.367, -12.589], [-1.852, 1.6, -12.459], [-5.571, 8.078, -11.971], [-4.695, 6.009, -11.771], [-0.07, 3.22, -11.485], [0.315, 0.968, -11.343], [-1.691, 8.111, -11.344], [-3.865, 9.326, -11.295], [0.046, 6.805, -11.111], [1.879, 5.083, -11.169], [-2.832, 3.959, -11.081], [-1.839, 1.507, -9.898], [-5.841, 7.174, -9.826], [-0.098, 4.963, -9.863], [3.704, 5.315, -9.464], [-1.814, 6.736, -9.506], [-3.958, 5.777, -9.418], [-1.896, 2.712, -7.788], [-3.845, 4.101, -7.732], [1.874, 2.76, -7.704], [-1.868, 8.141, -7.638], [-0.014, 4.114, -7.68], [-3.828, 9.463, -7.58], [-1.917, 6.801, -5.735], [-5.768, 6.795, -5.798], [-1.935, 1.374, -5.808], [-3.834, 5.436, -5.779], [-0.006, 0.013, -5.736], [-0.009, 5.455, -5.757], [-3.846, 4.08, -3.846], [-3.846, 9.519, -3.846], [0.0, 4.08, -3.846], [-1.923, 8.159, -3.846], [1.923, 2.72, -3.846], [-1.923, 2.72, -3.846], [-1.923, 6.8, -1.923], [-5.77, 6.8, -1.923], [-1.923, 1.36, -1.923], [-3.846, 5.44, -1.923], [0.0, 0.0, -1.923], [0.0, 5.44, -1.923], [-3.846, 4.08, 0.0], [-3.846, 9.519, 0.0], [0.0, 4.08, 0.0], [-1.923, 8.159, 0.0], [1.923, 2.72, 0.0], [-1.923, 2.72, 0.0], [-1.923, 6.8, 1.923], [-5.77, 6.8, 1.923], [-1.923, 1.36, 1.923], [-3.846, 5.44, 1.923], [0.0, 0.0, 1.923], [0.0, 5.44, 1.923], [-3.846, 4.08, 3.846], [-3.846, 9.519, 3.846], [0.0, 4.08, 3.846], [-1.923, 8.159, 3.846], [1.923, 2.72, 3.846], [-1.923, 2.72, 3.846], [-1.913, 6.783, 5.743], [-5.749, 6.772, 5.766], [-1.939, 1.399, 5.778], [-3.839, 5.393, 5.862], [-0.027, 0.042, 5.71], [0.025, 5.424, 5.8], [-3.946, 9.392, 7.47], [-1.965, 2.818, 7.661], [0.019, 4.096, 7.778], [-1.904, 8.235, 7.593], [-5.84, 7.994, 7.768], [-3.827, 4.219, 7.996], [3.876, 5.363, 9.346], [-1.954, 6.324, 8.934], [-5.525, 6.15, 9.424], [0.179, 5.599, 9.602], [-1.676, 1.467, 9.526], [-3.526, 5.23, 10.036], [-3.898, 8.084, 9.921], [-3.869, 3.094, 10.983], [-1.351, 3.859, 11.226], [-1.365, 6.707, 11.048], [1.172, 6.523, 11.543], [3.035, 5.034, 11.57], [-2.265, 8.876, 11.721], [-5.638, 6.616, 11.872], [-3.196, 6.405, 12.203], [1.103, 3.387, 12.133], [-4.449, 4.6, 12.603], [-0.286, 1.548, 12.601], [-4.348, 8.492, 12.661], [-0.494, 5.812, 13.011], [-2.794, 2.578, 13.691], [-0.484, 3.724, 13.913], [-2.454, 5.13, 14.069], [-6.695, 5.17, 13.929], [-4.341, 6.518, 14.255], [1.899, 5.136, 14.124], [1.459, 2.402, 14.275], [-1.938, 7.837, 14.239], [-4.284, 8.603, 15.39], [-0.444, 5.842, 15.342], [-4.346, 4.431, 15.322], [-0.522, 1.719, 15.281], [-2.404, 9.242, 16.705], [1.459, 6.519, 16.639], [3.368, 5.155, 16.684], [-0.477, 7.879, 16.656], [-2.877, 6.51, 16.685], [0.979, 3.833, 16.64], [-1.942, 3.72, 16.385], [-5.83, 6.45, 16.637], [-0.471, 1.75, 17.936], [-4.324, 4.473, 17.934], [-4.322, 8.567, 18.004], [-0.489, 5.819, 17.869], [1.451, 2.448, 19.219], [-2.411, 5.134, 19.186], [-0.47, 3.795, 19.162], [-4.331, 6.51, 19.226], [-6.698, 5.224, 19.345], [-2.813, 2.495, 19.135], [-1.938, 7.833, 19.241], [1.928, 5.156, 19.306]]}}], "notes_on_the_results": {"notes": ["in its cell the two crystals have mixed, so the interface isn't abrupt: the barrier there is that of the mixed layer found, and not of the contact's own crystal and face, and the interface energy includes the heat of that reaction, as far as this thin cell and short search let it go", "the learned potential has no spin; in r²SCAN the moments were started parallel, and some may have turned over; no other start was tried, though another order may lie lower, and the real crystal may be antiferromagnetic or nonmagnetic"]}, "run_times": ["structure search with the learned potential PET-MAD, 2 runs (136 to 138 atoms): 764 to 1,104 s each on 16 vCPUs (AMD EPYC).", "r²SCAN relaxation in our DFT code (136 atoms): 3,200 s on 16 vCPUs (AMD EPYC).", "r²SCAN single point in our DFT code (136 atoms): 8,998 s on 16 vCPUs (AMD EPYC).", "r²SCAN relaxation of the bulk contact, strained and unstrained, in our DFT code (6 atoms): 287 s on 4 vCPUs (AMD EPYC)."]}